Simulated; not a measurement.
{"formula": "Sc4Ru3Pt", "space_group": "R-3m", "property": "relaxed structure and formation energy", "method": {"name": "r²SCAN", "program": "dft", "known_error": "On alloys and other crystals with few anions or none in our tests, it missed measured formation enthalpies by 0.05 eV per atom and volumes by 1.5% on average. Its competing phases and elements may have used one too. Put on one zero, their energies agreed within 0.13 meV per atom in nine of ten, but about one magnetic run in fifty ended in another state."}, "notes": ["A learned potential took the relaxation's first steps, and DFT finished it. No distortion of lower symmetry was looked for, except any that an order of spins or orbitals brings, so the crystal may be unstable against one.", "The values with spin–orbit coupling rest on a further run, with no atom moved. All the others leave it out.", "The hull is built from a list of measured and predicted phases of these elements, in the same method. Most of those were relaxed by a learned potential and then loosely by DFT, which in a few left the potential's cell as it was.", "In our tests the cohesive energies of 22 transition metals missed by 0.4 eV per atom on average, and a compound carries its elements' errors in proportion.", "The states at the Fermi level are averaged over about 0.1 eV.", "A label such as Sc1 counts that element's sites, in the structure's order.", "The formation energy is relative to hcp Sc (ferromagnetic in r²SCAN, unlike the real metal; the moments lower that metal by about 40 meV per Sc atom), hcp Ru and fcc Pt.", "Our list of phases has no other structure of this formula, so none was compared."], "structure": {"cell": {"a": 4.541, "c": 22.181}, "sites": [["Sc", "6c", 0, 0, 0.1228], ["Sc", "6c", 0, 0, 0.3728], ["Ru", "3a", 0, 0, 0], ["Ru", "6c", 0, 0, 0.249], ["Pt", "3b", 0, 0, 0.5]], "relaxed_in": "r²SCAN", "before_relaxation": {"source": "a calculated one from the Alexandria database", "space_group": "R-3m", "cell": {"a": 4.562, "c": 22.294}, "sites": [["Sc", "6c", 0, 0, 0.1228], ["Sc", "6c", 0, 0, 0.3728], ["Ru", "3a", 0, 0, 0], ["Ru", "6c", 0, 0, 0.2491], ["Pt", "3b", 0, 0, 0.5]]}}, "values": {"formation_energy_eV_per_atom": -0.826, "energy_above_hull_meV_per_atom": 0, "cohesive_energy_eV_per_atom": 5.91, "band_gap_eV": 0.0, "states_at_fermi_level_per_eV_per_atom": 0.47, "unenhanced_sommerfeld_coefficient_mJ_per_K2_per_mol_of_atoms": 1.11, "density_g_per_cm3": 8.53, "volume_Å3_per_atom": 16.5, "magnetic_order": "none", "formation_energy_with_spin_orbit_eV_per_atom": -0.822, "band_gap_with_spin_orbit_eV": 0.0, "states_at_fermi_level_with_spin_orbit_per_eV_per_atom": 0.47, "dimensions_of_bonding": 3, "is_polar": false, "nearest_neighbours_Å": {"Sc–Ru": 2.72, "Sc–Pt": 2.8}, "neighbours": {"Sc1": "5 Ru (1 at 2.72, 3 at 2.76 and 1 at 2.80 Å), 3 Pt at 2.80 Å and 6 Sc (3 at 3.21 and 3 at 3.26 Å)", "Sc2": "7 Ru (1 at 2.75, 3 at 2.76 and 3 at 2.80 Å), 1 Pt at 2.82 Å and 6 Sc (3 at 3.15 and 3 at 3.21 Å)", "Ru1": "8 Sc (2 at 2.72 and 6 at 2.76 Å) and 6 Ru at 3.22 Å", "Ru2": "8 Sc (1 at 2.75, 3 at 2.76 and 4 at 2.80 Å), 3 Pt at 3.19 Å and 3 Ru at 3.22 Å", "Pt": "8 Sc (6 at 2.80 and 2 at 2.82 Å) and 6 Ru at 3.19 Å"}, "lowest_mixture_of_other_formulas": [{"formula": "Sc6Ru5Pt", "space_group": "Cmmm", "share_of_atoms": 0.5, "formation_energy_eV_per_atom": -0.739, "structure_is_from": "Alexandria"}, {"formula": "Sc3Ru2Pt", "space_group": "P-3m1", "share_of_atoms": 0.5, "formation_energy_eV_per_atom": -0.902, "structure_is_by_analogy": true}], "energy_above_that_mixture_meV_per_atom": -6}, "notes_on_the_results": {"notes": ["The relaxed crystal is itself among the listed phases, one from Alexandria.", "No lower state came from starting with parallel or opposed spins."]}, "run_times": {"relaxation_and_ground_state": ["The learned potential PET-MAD, first guess at the structure, which DFT may not use (8 atoms): 10 s on 4 vCPUs (Intel Xeon).", "r²SCAN single point, 10 runs: from 10 s (8 atoms, 256 k-points, light settings) to 22 s (16 atoms, 128 k-points, spin-polarised, light settings) on 4 vCPUs (AMD EPYC), summing to 2.7 min.", "r²SCAN single point, 2 runs (16 atoms, 128 k-points, spin-polarised, light settings): 14 to 17 s each on 16 vCPUs (AMD EPYC).", "r²SCAN relaxation (8 atoms, 256 k-points, 4 steps): 16 s on 4 vCPUs (AMD EPYC).", "r²SCAN single point with band energies (8 atoms, 392 k-points, bands at 180 k-points): 9 s on 16 vCPUs (AMD EPYC).", "r²SCAN single point with density of states (8 atoms, 196 k-points, 1,568-point k-mesh for the density of states): 19 s on 4 vCPUs (AMD EPYC).", "r²SCAN+SOC single point with density of states (8 atoms, 196 k-points, 1,568-point k-mesh for the density of states): 10 s on 16 vCPUs (AMD EPYC).", "Together these used 27 vCPU-minutes."]}}